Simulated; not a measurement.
{"formula": "La2Zr2O7", "space_group": "Fd-3m", "property": "point defect", "of": {"defect": "La vacancy"}, "method": {"name": "HSE06 supercell at one k-point, with the atoms held where r²SCAN left them after a search in PBEsol, and corrected for its size", "program": "VASP 6.6.1, with our DFT code for the band gap and the permittivities, and pydefect 0.10.1 for the correction", "known_error": "This sort of defect wasn't checked systematically, but donors' levels deeper than 0.1 eV were 0.3 eV from measured ones on average, and anion vacancies' 0.5 eV."}, "notes": ["At a charge of −1 or above, the vacancy's holes can bond the anions around it in many ways. So further starting structures brought those anions together, or moved one towards the empty site. The most promising new structures, if any, were also relaxed in r²SCAN, and count where it finds them clearly lower. A still lower one isn't ruled out.", "Only the nearest neighbours are listed, so longer bonds may be left out.", "The remaining notes are on the crystal's structure and ground state.", "The gap in r²SCAN is typically 20 to 30% too narrow, by our tests."], "caution": "Some of these results are doubtful; see the notes after them.", "structure": {"origin_choice": 2, "cell": {"a": 10.814}, "sites": [["La", "16c", 0, 0, 0], ["Zr", "16d", 0.5, 0.5, 0.5], ["O", "8a", 0.125, 0.125, 0.125], ["O", "48f", 0.4184, 0.125, 0.125]], "relaxed_in": "r²SCAN", "starting_structure": "a measured one from the Crystallography Open Database"}, "values": {"host_band_gap_eV": 5.6, "stable_charges": null, "transition_levels": [{"charges": "+3/+2", "above_valence_band_eV": 0.5, "below_conduction_band_eV": 5.1}, {"charges": "+2/0", "above_valence_band_eV": null, "below_conduction_band_eV": null}, {"charges": "0/-3", "above_valence_band_eV": null, "below_conduction_band_eV": null}]}, "ground_state": {"method": "r²SCAN", "program": "our DFT code", "energy_above_hull_meV_per_atom": 0, "magnetic_order": "none"}, "notes_on_the_results": {"notes": ["Charges from +3 to −3 were calculated, in a supercell of 88 atoms whose images lie 10.8 Å apart. There, at one mean-value k-point, away from Γ, VASP relaxed 40 defect structures with PBEsol, and then, with r²SCAN, the best at each charge that the defect held. A relaxation stops, often at its first step in the second functional, once it is predicted to gain under 4 meV more in the first or 8 meV in the second, and that gain is counted. One that runs out of steps may have up to 50 meV left. The size correction (after Kumagai and Oba) uses a static permittivity of 30.", "VASP then ran HSE06 on eight of the defect's structures and on the perfect cell, with the atoms held. Those are the states that were stable in r²SCAN or might become so, and the hybrid hasn't tested any other charge. The valence-band top is the perfect cell's highest level, moved by r²SCAN's step from its k-point to the true top, and the gap of 5.6 eV is HSE06's by our DFT code.", "The study in r²SCAN has these doubts. The closed shell at a charge of +1 came out unstable beside a stable open one, from whose structure it wasn't started. So a lower form or spin of it may have been missed, and its energy and levels aren't settled. The closed shell at a charge of −1 came out unstable beside a stable open one, from whose structure it wasn't started. So a lower form or spin of it may have been missed, and its energy and levels aren't settled. With the Fermi level at the valence-band top, Zr on La's site and a distant vacancy of Zr together may cost less, so there this vacancy may turn into such a pair. The hybrid ran only on its structures, so a level beside a charge of +1 and −1 isn't settled here either.", "A hybrid can put a charge's structures and spins in another order than r²SCAN does, and tends to favour bonds between anions. So any other one that r²SCAN had relaxed was to be repeated too, if by r²SCAN's differences of energy it would come within 0.2 eV of being stable in HSE06, or within 0.8 eV where it has more such bonds than r²SCAN's choice. That added two runs, at a charge of +3 and +1, but none of them changes the stable states.", "As the Fermi level rises through the gap, the defect's charge seems to go from +3 to +2, then 0, then −3. (+3/+2) lies 0.50 eV above the valence-band top and 5.10 eV below the conduction-band bottom. (+2/0) isn't settled, and came out 1.01 eV above the valence-band top and 4.59 eV below the conduction-band bottom. It takes more than one electron at once (negative U), and there the charge +1 lies 0.14 eV higher. (0/−3) isn't settled, and came out 1.17 eV above the valence-band top and 4.44 eV below the conduction-band bottom. It takes more than one electron at once (negative U), and there the charge −1 lies 0.46 eV higher and −2 lies 0.33 eV higher.", "Counting from the valence-band top, the study from r²SCAN's energies, in the same gap, has (+3/+2) at 0.38 eV; (+2/0) at 1.03 eV; (0/−3) at 1.08 eV. Not all of that study's levels are settled.", "At a charge of −3, its 8 nearest O (at first 2.34 to 2.64 Å away) move by 0.1 to 0.3 Å outwards. At a charge of 0, with one unpaired electron and 93% of the atoms' spin on two O, one O atom nearby moves 1.6 Å, and then has 1 O at 1.36 Å. At a charge of +2, with one unpaired electron and 88% of the atoms' spin on three O, one O atom nearby moves 2.7 Å, and then has 1 O at 1.38 Å, while one other O atom moves 1.7 Å towards the site, and 3 atoms have between them formed 2 O–O bonds of 1.38 Å. At a charge of +3, one O atom nearby moves 2.2 Å, into the empty site, and then has 2 O at 1.38 to 1.64 Å, while one other O atom moves 1.6 Å towards the site, and 4 atoms have between them formed 2 O–O bonds of 1.38 to 1.41 Å.", "At a charge of +2, HSE06 leaves a force of 1.6 eV/Å, net of any in the perfect cell, on an atom, so that state might gain up to some tenths of an eV by relaxing.", "In the study in r²SCAN, the last hole at a charge of +3 is bound hardly more deeply, if at all, than one that traps itself in the perfect crystal, which gains 0.59 eV with its self-interaction avoided. So it may belong or pass to the host, and that charge may not be stable. HSE06 often makes so wide a gap too narrow, by a few tenths of an eV or, in the widest, by over 2 eV, so levels may lie further from one edge or both than is given, and one just inside the true gap may be missed.", "Separate calculations, on this crystal or similar ones, suggest that, at a charge of +3, the vacancy may have a lower structure than this search found. So a level may be off by some tenths of an eV. The values and notes are for the structures that were found, which may persist behind a barrier that wasn't calculated.", "The remaining notes are on the crystal's structure and ground state.", "Learned potentials relaxed some other structures of this formula and put them higher, and DFT didn't calculate them, so one may still be lower."]}, "run_times": {"this_property": ["Our DFT code, r²SCAN single point (22 atoms, 3×3×3 k-mesh): 5 s on 4 vCPUs (AMD EPYC).", "Our DFT code, HSE06 single point (22 atoms, 16 k-points): 23 s on 16 vCPUs (AMD EPYC).", "Our DFT code, r²SCAN single point with band energies (22 atoms, 4×4×4 k-mesh, bands at 4 k-points): 12 s on 4 vCPUs (AMD EPYC).", "Our DFT code, r²SCAN DFPT Γ-point phonons, permittivity and Born charges with their ground state (22 atoms, 3×3×3 k-mesh, further k-points of its own for the field's response): 35 s on 16 vCPUs (AMD EPYC).", "pydefect, finite-size charge corrections, 59 runs: 2 to 6 s each on 4 vCPUs, summing to 2.7 min.", "Its runs, timed or not, include those on the perfect crystal, and the semilocal search for the defect's structures."]}}